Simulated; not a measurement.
{"fragment": "WI4", "formula": "WI4", "face": "W(110)", "about": "Part of a network of reactions for the thermal atomic layer deposition of W on itself. The slab was cut from the crystal at rev-vdW-DF2's lattice (a = 3.172 Å), and is 6.7 Å thick, with its lowest 50% of atoms held. In rev-vdW-DF2's tests of this slab with Cl, CO and an adatom, a finer k-mesh than the energies' moved an energy of adsorption by up to 0.04 eV (2.1%), a wider cell (where the site was the same) by 0.010 eV (0.5%), and more held layers by 0.02 eV (0.8%), where the percentages are of those energies' mean size.", "method": "Plane-wave PAW DFT. rev-vdW-DF2 made the structures and vibrations, from starts that learned potentials proposed, and r²SCAN+rVV10, optB88-vdW and RPBE are single points on those structures. optB88-vdW is close kin to rev-vdW-DF2, so their agreement shows little, and RPBE has no dispersion, so it binds large fragments too weakly. A star marks what is adsorbed. Each fragment is alone in its cell on a clean face, where a film that grows is crowded and rough. Energies are electronic, with no zero-point energy unless they say so. The slab is W64, with its lowest 32 atoms held, in a cell of 1.14 nm² by 22.5 Å, with a dipole correction. Its k-mesh is 3×3 for structures and 3×3 for energies, which are extrapolated from a Gaussian smearing of 0.2 eV. Each energy had a search for lower electronic states. rev-vdW-DF2's also tested for a magnet, and the other methods have spin only where it found one. Free molecules and solids were relaxed in rev-vdW-DF2 too, in cells and meshes of their own, and each method has one cutoff for them and the slab. Atoms count as bonded within 1.22 times the sum of their covalent radii plus 0.1 Å, and hollows of different stacking aren't told apart. Wavenumbers are with the slab held still, so by the reduced mass the stretch of a bond to one of its atoms is too low, by up to about half where that atom is much the lighter.", "search": "The learned potential PET-MAD relaxed 112 starts, which were made by docking it at random sites. It then tried 96 changes to the lowest. Another learned potential relaxed 144 more starts. DFT relaxed 5 of the proposed structures.", "known_errors": ["Against 9 binding energies of H, O and small molecules on Ru, Rh and Ir, derived from measurements, the mean absolute error was 0.33 eV (29% of the mean size) in rev-vdW-DF2, 0.49 (43%) in r²SCAN+rVV10, 0.33 (29%) in optB88-vdW and 0.29 (25%) in RPBE. In rev-vdW-DF2, all of them were too strong. RPBE's error is mostly that of NH₃ and two alkanes, which it binds too weakly or not at all. In rev-vdW-DF2, 7 differences between them of over 0.2 eV (0.61 on average) were 25% off, and 100% had the right sign. So rev-vdW-DF2 missed our pass mark (0.2 eV and 25%, with differences under 50% off and 85% right in sign). Trends between faces are barely tested. No measured case had a halogen, a precursor or a large ligand, or was on Mo or a compound.", "In all 26 whole reactions that were checked against tabulated enthalpies (of metal halides, carbonyls and RuO₄), all four methods put the way from the gaseous precursor to the film too far uphill, by a mean 1.6 to 1.9 eV a molecule (47% to 57% of the mean size). Their spread doesn't show this error, and how it's shared among the steps is unknown.", "A random 75 early fragments were searched again, about three times as hard and from another seed. In rev-vdW-DF2 that found a state over 0.1 eV lower (3% of a mean formation energy) in 6 of them, by at most 0.8 eV. The larger ones among them had had about 50 to 65 starts on PET-MAD, where later ones have 112."], "first_starts_that_became_something_else_on_PET-MAD": {"WI2* + 2 I*": 34, "WI* + 3 I*": 19, "WI3* + I*": 10, "W* + 4 I*": 2}, "adsorption_energy_eV": {"reaction": "WI4(g) → WI4*", "unpaired_electrons_in_the_gas": 2, "rev-vdW-DF2": -7.26, "r²SCAN+rVV10": -7.72, "optB88-vdW": -6.91, "RPBE": -4.8, "range": "2.92 eV, 44% of their mean size (0.81 eV without RPBE)", "signs": "agree"}, "formation_energy_eV": {"reaction": "W(solid) + 4 HI(g) → WI4* + 2 H2(g)", "rev-vdW-DF2": -7.42, "r²SCAN+rVV10": -8.17, "optB88-vdW": -7.41, "RPBE": -5.14, "range": "3.03 eV, 43% of their mean size (0.76 eV without RPBE)", "signs": "agree"}, "desorption": {"about": "Whole, by detailed balance with an ideal gas, assuming that every collision sticks with no barrier, on 15 sites a nm². It may react sooner. The adsorbate's atoms vibrate harmonically on a rigid slab, with imaginary modes and those under 50 cm⁻¹ raised to that, which understates the entropy of what is loosely bound.", "°C": [200, 300, 400], "rev-vdW-DF2_zero_point_change_on_adsorbing_eV": 0.02, "free_energy_of_adsorption_at_10_Pa_eV": {"rev-vdW-DF2": [-5.75, -5.45, -5.16], "r²SCAN+rVV10": [-6.22, -5.92, -5.62], "optB88-vdW": [-5.41, -5.11, -4.82], "RPBE": [-3.3, -3.0, -2.71]}, "log10_rate_constant_per_s": {"rev-vdW-DF2": [-57.8, -44.5, -35.2], "r²SCAN+rVV10": [-62.7, -48.6, -38.7], "optB88-vdW": [-54.1, -41.5, -32.6], "RPBE": [-31.7, -23.0, -16.9], "range": [31.0, 25.6, 21.8], "range_without_RPBE": [8.6, 7.1, 6.1]}}, "in_rev-vdW-DF2": {"bonded": "W to 4 W; I to 3 W (×2); I to 2 W (×2)", "bonds_to_the_slab_Å": {"W1–W(s)": [2.52, 2.52, 3.3, 3.31], "I2–W(s)": [2.85, 2.95, 3.0], "I3–W(s)": [2.91, 3.0], "I4–W(s)": [2.91, 3.0], "I5–W(s)": [2.85, 2.94, 3.0]}, "own_bonds_Å": {"W1–I2": 3.06, "W1–I3": 2.79, "W1–I4": 2.79, "W1–I5": 3.06}, "bader_charge_e": -1.12, "bader_charges_e": {"W1": 0.34, "I2": -0.34, "I3": -0.39, "I4": -0.39, "I5": -0.34}, "work_function_eV": {"clean": 5.02, "with_it": 4.05}, "d_band_centre_of_the_bonded_atoms_when_clean_eV": 0.0, "largest_move_of_a_slab_atom_Å": 0.07, "wavenumbers_cm-1": "12 50 53 61 70 72 74 81 85 100 109 117 119 156 160", "poses_and_their_eV_above_it_on_the_structures_mesh": [["W to 4 W; I to 3 W (×2); I to 2 W (×2)", 0.0], ["W to 4 W; I to 1 W (×2); I to 3 W (×2)", 0.28]], "structure_Å": "W1 0.00 0.00 2.06; I2 -2.90 -0.92 2.42; I3 -0.84 2.59 2.67; I4 0.84 -2.59 2.67; I5 2.90 0.92 2.42; W(s) -0.44 -2.59 0.05; W(s) -1.42 -0.03 -0.03; W(s) 0.44 2.59 0.05; W(s) 1.42 0.02 -0.03; W(s) -3.20 -2.61 0.02; W(s) -4.16 0.03 0.04; W(s) -2.31 2.62 0.05; W(s) 2.31 -2.62 0.05; W(s) 3.20 2.60 0.02; W(s) 4.16 -0.04 0.04"}, "doubts": ["Some of these results are doubtful; see the notes after them."], "notes_on_the_results": {"doubts": ["In DFT 3 of its 5 starts didn't stay whole, and the lowest of those became WI* + 3 I*, so this minimum may be a high and short-lived one, whose energy is no guide to how strongly the face binds it."]}, "run_times": ["a search for a fragment's poses with the learned potential PET-MAD (69 atoms): 483 s on 16 vCPUs (Intel Xeon).", "relaxations with a learned potential, and not DFT (69 atoms): 20 s on one shared H100.", "rev-vdW-DF2 relaxation of a slab, 6 runs (64 to 69 atoms): 78 to 1,057 s each on 16 vCPUs (AMD EPYC, Intel Xeon).", "rev-vdW-DF2 single point on a slab, with a search for lower electronic states, 3 runs (64 to 69 atoms): 35 to 337 s each on 16 vCPUs (AMD EPYC).", "r²SCAN+rVV10 single point on a slab, with a search for lower electronic states, 2 runs (64 to 69 atoms): 146 to 196 s each on 16 vCPUs (AMD EPYC, Intel Xeon).", "optB88-vdW single point on a slab, with a search for lower electronic states, 2 runs (64 to 69 atoms): 75 to 161 s each on 16 vCPUs (AMD EPYC, Intel Xeon).", "RPBE single point on a slab, with a search for lower electronic states, 2 runs (64 to 69 atoms): 36 to 46 s each on 16 vCPUs (AMD EPYC).", "rev-vdW-DF2 force constants of an adsorbate by finite differences in the DFT code (69 atoms): 2,090 s on 16 vCPUs (Intel Xeon)."]}